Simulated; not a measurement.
{"formula": "HfTi3Fe4", "space_group": "P4/mmm", "property": "orbital make-up of the electronic states", "method": {"name": "r²SCAN, with Löwdin's projections of the states", "program": "our DFT code", "known_error": "In our tests on 61 crystals, our DFT code and VASP agreed within 0.05 eV on a centre and 1 point on a share nine times in ten, but another choice of orbitals often changes a share by 10 to 60% of itself, and typically moves a centre by 0.1 eV, or by 0.3 for an early metal's d and 0.7 for a metal's p."}, "notes": ["Our DFT code projects the states on free atoms' orbitals, made orthogonal by Löwdin's method, and our own script averages over energy, so counts and shares are approximate.", "A shell's centre is the mean energy of the middle 80% of its filled states, over all its element's atoms, and its marks are the means around their 10% and 90% points. Its count includes its share of the bonds, so a formally empty shell has one too.", "Energies are from the Fermi level, and states are counted down to −12 eV, or −17 for Hf 5d and Ti 3d. A shell may have gaps between its marks, so its centre is a mean and needn't be a level. Weight in a distant band can pull a mark far out, and the centre too.", "Densities of states are of both spins, and are converged to about 5%, except beside narrow peaks and in dips. Those at the Fermi level are averaged over about 0.1 eV, so beside a steep edge they take in its tail.", "The rest of the states lies in shells that aren't named, such as most elements' outer s, or in no orbital, as between the atoms. Most metals' empty p shells aren't projected on, so their neighbours' counts and shares take in part of that weight.", "These states are calculated without spin–orbit coupling, which would split Hf 5d.", "The remaining notes are on the crystal's structure and ground state.", "r²SCAN puts the magnetic metals Cr, Fe and Co too low in energy beside many of their compounds, so one that has been made can seem unstable, most of all where that element is among its competing phases."], "values": {"filled_shells": {"Hf 5d": {"electrons_per_atom": 3.3, "centre_eV": -2.91, "lower_mark_eV": -4.4, "upper_mark_eV": -1.4}, "Ti 3d": {"electrons_per_atom": 2.9, "centre_eV": -2.46, "lower_mark_eV": -4.0, "upper_mark_eV": -1.2}, "Fe 3d": {"electrons_per_atom": 7.0, "centre_eV": -2.08, "lower_mark_eV": -3.4, "upper_mark_eV": -1.2}}, "states_at_the_fermi_level_per_eV_per_atom": 0.18, "mean_states_per_eV_per_atom_in_ranges_from_the_fermi_level": {"−1.5 to 0 eV": 0.8, "−0.3 to 0 eV": 0.14, "0 to 0.3 eV": 0.27, "0 to 1.5 eV": 1.46}, "shares_at_the_fermi_level_percent": {"Fe 3d": 36, "Ti 3d": 35, "Hf 5d": 8, "the rest": 21}, "states_at_the_fermi_level_per_eV_per_atom_of_its_element": {"Hf 5d": 0.11, "Ti 3d": 0.16, "Fe 3d": 0.13}}, "structure": {"cell": {"a": 4.225, "c": 5.978}, "sites": [["Hf", "1a", 0, 0, 0], ["Ti", "1b", 0, 0, 0.5], ["Ti", "1c", 0.5, 0.5, 0], ["Ti", "1d", 0.5, 0.5, 0.5], ["Fe", "4i", 0, 0.5, 0.2576]], "relaxed_in": "r²SCAN", "starting_structure": "a calculated one from the Alexandria database"}, "ground_state": {"method": "r²SCAN", "program": "our DFT code", "energy_above_hull_meV_per_atom": 47, "magnetic_order": "none"}, "notes_on_the_results": {"notes": ["Within 1.5 eV of the Fermi level the density of states, per eV and atom and averaged over about 0.1 eV, is highest (3.07) at the lower end of that range. Within 1.5 eV of the Fermi level it is lowest (0.13) at −0.05 eV."]}, "run_times": {"this_property": ["Our DFT code, r²SCAN single point with density of states (8 atoms, 486 k-points, 2,816-point k-mesh for the density of states): 16 s on 16 vCPUs (AMD EPYC)."]}}